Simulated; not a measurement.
{"formula": "SmAlGe", "space_group": "I4_1md", "property": "orbital make-up of the electronic states", "method": {"name": "r²SCAN, with Löwdin's projections of the states", "program": "our DFT code", "known_error": "In our tests on 61 crystals, our DFT code and VASP agreed within 0.05 eV on a centre and 1 point on a share nine times in ten, but another choice of orbitals often changes a share by 10 to 60% of itself, and typically moves a centre by 0.1 eV, or by 0.3 for an early metal's d and 0.7 for a metal's p."}, "notes": ["Our DFT code projects the states on free atoms' orbitals, made orthogonal by Löwdin's method, and our own script averages over energy, so counts and shares are approximate.", "A shell's centre is the mean energy of the middle 80% of its filled states, over all its element's atoms, and its marks are the means around their 10% and 90% points. Its count includes its share of the bonds, so a formally empty shell has one too.", "Energies are from the Fermi level, and states are counted down to −17 eV. A shell may have gaps between its marks, so its centre is a mean and needn't be a level. Weight in a distant band can pull a mark far out, and the centre too.", "Densities of states are of both spins, and are converged to about 5%, except beside narrow peaks and in dips. Those at the Fermi level are averaged over about 0.1 eV, so beside a steep edge they take in its tail.", "The rest of the states lies in shells that aren't named, such as most elements' outer s, or in no orbital, as between the atoms. Most metals' empty p shells aren't projected on, so their neighbours' counts and shares take in part of that weight.", "The d shell of Sm is wide enough to take in part of the neighbours' states, so its weight in the filled states and at the Fermi level can be too high.", "The remaining notes are on the crystal's structure and ground state.", "Sm is calculated as trivalent, with its 4f electrons held in the core, so their moment and levels are left out. Its PAW file is pslibrary's, regenerated with an added f projector that was set by agreement with VASP."], "caution": "The crystal's structure or ground state is in some doubt; see the notes after the results.", "values": {"filled_shells": {"Sm 5d": {"electrons_per_atom": 2.3, "centre_eV": -2.41, "lower_mark_eV": -7.2, "upper_mark_eV": -0.6}, "Al 3p": {"electrons_per_atom": 2.1, "centre_eV": -3.95, "lower_mark_eV": -10.0, "upper_mark_eV": -1.2}, "Ge 4s": {"electrons_per_atom": 1.2, "centre_eV": -9.97, "lower_mark_eV": -10.9, "upper_mark_eV": -6.5}, "Ge 4p": {"electrons_per_atom": 3.1, "centre_eV": -3.62, "lower_mark_eV": -6.4, "upper_mark_eV": -1.7}}, "states_at_the_fermi_level_per_eV_per_atom": 0.051, "mean_states_per_eV_per_atom_in_ranges_from_the_fermi_level": {"−1.5 to 0 eV": 0.3, "−0.3 to 0 eV": 0.11, "0 to 0.3 eV": 0.098, "0 to 1.5 eV": 0.44}, "shares_at_the_fermi_level_percent": {"Sm 5d": 58, "Al 3p": 17, "Ge 4p": 14, "Ge 4s": 3, "the rest": 8}, "states_at_the_fermi_level_per_eV_per_atom_of_its_element": {"Sm 5d": 0.088, "Al 3p": 0.026, "Ge 4s": 0.004, "Ge 4p": 0.021}}, "structure": {"cell": {"a": 4.212, "c": 14.609}, "sites": [["Sm", "4a", 0, 0, 0], ["Al", "4a", 0, 0, 0.4158], ["Ge", "4a", 0, 0, 0.5815]], "relaxed_in": "r²SCAN", "starting_structure": "a calculated one from the Materials Project"}, "ground_state": {"method": "r²SCAN", "program": "our DFT code", "energy_above_hull_meV_per_atom": 0, "magnetic_order_without_4f_moments": "none"}, "notes_on_the_results": {"notes": ["Within 1.5 eV of the Fermi level the density of states, per eV and atom and averaged over about 0.1 eV, is highest (0.60) at the upper end of that range. Within 1.5 eV of the Fermi level it is lowest (0.030) at +0.05 eV.", "The remaining notes are on the crystal's structure and ground state.", "Learned potentials relaxed some other structures of this formula and put them higher, and DFT didn't calculate them, so one may still be lower."]}, "run_times": {"this_property": ["Our DFT code, r²SCAN single point with density of states (6 atoms, 9×9×9 k-mesh, 16×16×16 k-mesh for the density of states): 17 s on 16 vCPUs (AMD EPYC)."]}}